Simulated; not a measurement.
{"formula": "BaPb2MnCl8", "space_group": "P2/m", "property": "relaxed structure and formation energy", "method": {"name": "r²SCAN+U+rVV10 (U = 1.7 eV on Mn)", "program": "dft", "known_error": "On oxides and halides with a U in our tests, it missed measured formation enthalpies by 0.03 eV per atom and volumes by 2% on average. Its competing phases and elements may have used any of our builds. Put on one zero, their energies agreed within 0.13 meV per atom in nine of ten, but about one magnetic run in fifty ended in another state."}, "notes": ["A learned potential took the relaxation's first steps, and DFT finished it. No distortion of lower symmetry was looked for, except any that an order of spins or orbitals brings, so the crystal may be unstable against one.", "The values with spin–orbit coupling rest on a further run, with no atom moved and the spins started along c. All the others leave it out. In our tests on four compounds of Pb, formation energies lay 0.12 eV per atom below measured enthalpies on average without the coupling, and 0.03 below with it.", "The hull is built from a list of measured and predicted phases of these elements, in the same method. Most of those were relaxed by a learned potential and then loosely by DFT, which in a few left the potential's cell as it was.", "The energies of the metals with a U, and of O₂, F₂ and Cl₂, each have a shift that is fitted to measured formation enthalpies.", "A label such as Cl1 counts that element's sites, in the structure's order.", "The formation energy is relative to bcc Ba, fcc Pb, Mn's fitted energy and Cl₂'s fitted energy.", "Our list of phases has no other structure of this formula, so none was compared.", "Its gap is called direct or indirect in the zone of the magnetic cell, which is twice as large as the crystal's primitive cell and folds its bands.", "In our tests on five chlorides and bromides, the gap in r²SCAN with a U was up to 1.5 eV too narrow.", "With spin–orbit coupling a gap in r²SCAN+U+rVV10 is usually too narrow, so it needn't be nearer the real one than the gap without.", "r²SCAN+U+rVV10 can choose the wrong magnetic order, or give one to a crystal that really has none."], "values": {"formation_energy_eV_per_atom": -1.75, "energy_above_hull_meV_per_atom": 92, "band_gap_eV": 3.63, "gap_is_direct": true, "least_direct_gap_eV": 3.63, "density_g_per_cm3": 4.11, "volume_Å3_per_atom": 29.98, "magnetic_order": "antiferromagnetic", "kind_of_order_is_decided_in_this_method": true, "net_moment_μB_per_formula_unit": 0.0, "formation_energy_with_spin_orbit_eV_per_atom": -1.697, "band_gap_with_spin_orbit_eV": 3.04, "dimensions_of_bonding": 3, "is_polar": false, "nearest_neighbours_Å": {"Mn–Cl": 2.55, "Pb–Cl": 2.88, "Ba–Cl": 3.02}, "neighbours": {"Ba": "6 Cl (2 at 3.02 and 4 at 3.06 Å) [BaCl₆ octahedron, angles 70 to 110°]", "Pb": "6 Cl (2 at 2.88 and 4 at 2.90 Å) [PbCl₆ octahedron, angles 73 to 100°]", "Mn": "6 Cl (4 at 2.55 and 2 at 2.59 Å) [MnCl₆ octahedron, angles 86 to 94°]", "Cl1": "2 Pb at 2.90 Å and 1 Ba at 3.02 Å", "Cl2": "1 Mn at 2.59 Å and 2 Pb at 2.90 Å", "Cl3": "1 Mn at 2.55 Å, 1 Pb at 2.88 Å and 1 Ba at 3.06 Å"}, "lowest_mixture_of_other_formulas": [{"formula": "PbCl2", "space_group": "Pnma", "share_of_atoms": 0.5, "formation_energy_eV_per_atom": -1.389, "structure_is_from": "the Materials Project"}, {"formula": "BaCl2", "space_group": "Pnma", "share_of_atoms": 0.25, "formation_energy_eV_per_atom": -2.955, "structure_is_from": "the Materials Project"}, {"formula": "MnCl2", "space_group": "R-3m", "share_of_atoms": 0.25, "formation_energy_eV_per_atom": -1.635, "structure_is_from": "the Materials Project"}], "energy_above_that_mixture_meV_per_atom": 92}, "structure": {"cell": {"a": 6.474, "b": 8.69, "c": 6.394, "beta": 90.32}, "sites": [["Ba", "1a", 0, 0, 0], ["Pb", "2l", 0.5, 0.2682, 0.5], ["Mn", "1b", 0, 0.5, 0], ["Cl", "2m", 0.2555, 0, 0.6069], ["Cl", "2n", 0.2249, 0.5, 0.6666], ["Cl", "4o", 0.2376, 0.2884, 0.1352]], "relaxed_in": "r²SCAN+U+rVV10 (U = 1.7 eV on Mn)", "before_relaxation": {"source": "a calculated one from the Alexandria database", "space_group": "P2/m", "cell": {"a": 6.533, "b": 8.763, "c": 6.699, "beta": 91.03}, "sites": [["Ba", "1a", 0, 0, 0], ["Pb", "2l", 0.5, 0.2693, 0.5], ["Mn", "1b", 0, 0.5, 0], ["Cl", "2m", 0.2749, 0, 0.6376], ["Cl", "2n", 0.2457, 0.5, 0.6902], ["Cl", "4o", 0.2186, 0.2911, 0.1563]]}}, "notes_on_the_results": {"notes": ["The lowest orders that were compared lie within 1 meV per magnetic atom of each other, so in this method the crystal would order only below about 10 K, if at all, unless other pairs of spins couple more strongly.", "Through its 6 Cl, Ba shares edges with 2 Mn, and corners with 8 Pb. Through its 6 Cl, Pb shares edges with 2 Pb, and corners with 4 Ba and 4 Mn. Through its 6 Cl, Mn shares edges with 2 Ba, and corners with 8 Pb.", "Occupations of the d shells' natural orbitals, out of 1 for each spin, with U = 1.7 eV on Mn: Mn, majority 1.00 × 3, 0.99 × 2 and minority 0.09, 0.08, 0.02 × 3."]}, "run_times": {"relaxation_and_ground_state": ["The learned potential PET-OMat, first guess at the structure, which DFT may not use (12 atoms): 14 s on 4 vCPUs (AMD EPYC).", "r²SCAN+U+rVV10 single point, 5 runs (12 atoms, spin-polarised): from 21 s (36 k-points, light settings) to 31 s (36 k-points) on 4 vCPUs (Intel Xeon), summing to 2.1 min.", "r²SCAN+U+rVV10 single point, 10 runs (spin-polarised): from 7 s (24 atoms, 16 k-points, light settings) to 29 s (24 atoms, 54 k-points) on 16 vCPUs, summing to 2.4 min.", "r²SCAN+U+rVV10 relaxation (12 atoms, 36 k-points, spin-polarised, 6 steps): 13 s on 16 vCPUs (Intel Xeon).", "r²SCAN+U+rVV10 single point with band energies, 3 runs (24 atoms, spin-polarised): from 15 s (12 k-points, bands at 9 k-points) to 45 s (54 k-points, bands at 41 k-points) on 16 vCPUs, summing to 84 s.", "r²SCAN+U+rVV10+SOC single point with band energies, 2 runs (24 atoms, 12 k-points): 32 s (bands at 9 k-points) and 54 s (with a search for the band edges over many further k-points) on 16 vCPUs.", "Together these used 96 vCPU-minutes."]}}